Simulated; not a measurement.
{"series": "Ions by the loss of Cl from SnClₙ(OEt), in the gas", "what_changes": "the number of Cl ligands, n", "about": "These values are gathered from the members' own records, and the series may have further members that aren't given here. A pair of members is compared in the methods that have both. The methods disagree on it if two put it in opposite orders, each by more than any stated margin, and it's otherwise too close to tell if one is within that margin. Signs are counted likewise. A percentage is null where the mean size is within the margin. Agreement between methods doesn't show that they're right.", "quantities": [{"quantity": "the threshold at 0 K of dissociative attachment, with the electron on what is lost, in eV", "methods_and_checks": ["A threshold is the least energy that an electron has to bring for the parts at rest, with no barrier or resonance calculated, and a negative one means that the step gives out energy. Single points in PySCF, in a triple-zeta basis with diffuse functions (quadruple zeta for CCSD(T)), on ωB97X-D3(BJ) structures, with a shared spin–orbit shift and, unless the value is vertical, zero-point energy. A member may never have been made. Each ion has the lowest form that any start reached. Other isomers weren't searched for, and may lie lower. Thresholds of attachment aren't checked against measurements."], "members": [{"member": "e⁻ + SnCl(OEt) → Sn(OEt) + Cl⁻", "ωB97M-V": 0.6, "PBE0-D3(BJ)": 0.64, "r²SCAN-D4": 0.64, "B2GP-PLYP-D3(BJ)": 0.66, "CCSD(T)": 0.64}, {"member": "e⁻ + SnCl2(OEt) → SnCl(OEt) + Cl⁻", "ωB97M-V": -1.78, "PBE0-D3(BJ)": -1.63, "r²SCAN-D4": -1.56, "B2GP-PLYP-D3(BJ)": -1.81, "CCSD(T)": -1.8}, {"member": "e⁻ + SnCl3(OEt) → SnCl2(OEt) + Cl⁻", "ωB97M-V": 0.02, "PBE0-D3(BJ)": -0.01, "r²SCAN-D4": -0.09, "B2GP-PLYP-D3(BJ)": 0.02, "CCSD(T)": 0.11}], "agreement": {"margin": 0.05, "all methods": {"on_each_member's_sign": {"agree": 2, "disagree": 1}, "on_each_pair's_order": {"agree": 3, "disagree": 0}}, "PBE0-D3(BJ) against ωB97M-V": {"on_each_member's_sign": {"agree": 2, "disagree": 0, "too_close_to_tell": 1}, "on_each_pair's_order": {"agree": 3, "disagree": 0}, "mean_difference": 0.0533, "mean_absolute_difference_as_percent_of_the_mean_size": 9.2, "mean_absolute_difference_in_changes_between_members_as_percent_of_their_mean_size": 7.6}, "r²SCAN-D4 against ωB97M-V": {"on_each_member's_sign": {"agree": 2, "disagree": 0, "too_close_to_tell": 1}, "on_each_pair's_order": {"agree": 3, "disagree": 0}, "mean_difference": 0.05, "mean_absolute_difference_as_percent_of_the_mean_size": 15.4, "mean_absolute_difference_in_changes_between_members_as_percent_of_their_mean_size": 13.9}, "B2GP-PLYP-D3(BJ) against ωB97M-V": {"on_each_member's_sign": {"agree": 2, "disagree": 0, "too_close_to_tell": 1}, "on_each_pair's_order": {"agree": 3, "disagree": 0}, "mean_difference": 0.01, "mean_absolute_difference_as_percent_of_the_mean_size": 3.8, "mean_absolute_difference_in_changes_between_members_as_percent_of_their_mean_size": 3.8}, "CCSD(T) against ωB97M-V": {"on_each_member's_sign": {"agree": 2, "disagree": 0, "too_close_to_tell": 1}, "on_each_pair's_order": {"agree": 3, "disagree": 0}, "mean_difference": 0.0367, "mean_absolute_difference_as_percent_of_the_mean_size": 6.3, "mean_absolute_difference_in_changes_between_members_as_percent_of_their_mean_size": 4.6}}}, {"quantity": "the threshold at 0 K of dissociative ionisation, in eV", "methods_and_checks": ["A threshold is the least energy that an electron has to bring for the parts at rest, with no barrier or resonance calculated, and a negative one means that the step gives out energy. Single points in PySCF, in a triple-zeta basis with diffuse functions (quadruple zeta for CCSD(T)), on ωB97X-D3(BJ) structures, with a shared spin–orbit shift and, unless the value is vertical, zero-point energy. A member may never have been made. Each ion has the lowest form that any start reached. Other isomers weren't searched for, and may lie lower. The check that follows covers only the members that are marked as within it. On 16 measured thresholds of dissociative ionisation (of halomethanes, three hydrides and three carbonyls), ωB97M-V is off by a mean of 0.25 eV (2.1%), which passes the limit of 3% that was set beforehand, as do its trends."], "members": [{"member": "e⁻ + SnCl(OEt) → Sn(OEt)⁺ + Cl + 2 e⁻", "ωB97M-V": 10.54, "PBE0-D3(BJ)": 10.54, "r²SCAN-D4": 10.61, "B2GP-PLYP-D3(BJ)": 10.44, "CCSD(T)": 10.52}, {"member": "e⁻ + SnCl2(OEt) → SnCl(OEt)⁺ + Cl + 2 e⁻", "ωB97M-V": 10.98, "PBE0-D3(BJ)": 10.93, "r²SCAN-D4": 11.03, "B2GP-PLYP-D3(BJ)": 11.0, "CCSD(T)": 11.1}, {"member": "e⁻ + SnCl3(OEt) → SnCl2(OEt)⁺ + Cl + 2 e⁻", "note": "In ωB97M-V the form found of SnCl2(OEt)⁺ lies 0.66 eV above SnCl2 and OEt⁺ (rearranged), so it's at best metastable, and a loose complex of those would be lower.", "ωB97M-V": 11.81, "PBE0-D3(BJ)": 11.72, "r²SCAN-D4": 11.76, "B2GP-PLYP-D3(BJ)": 11.71, "CCSD(T)": 11.79}], "agreement": {"margin": 0.05, "all methods": {"on_each_member's_sign": {"agree": 3, "disagree": 0}, "on_each_pair's_order": {"agree": 3, "disagree": 0}}, "PBE0-D3(BJ) against ωB97M-V": {"on_each_member's_sign": {"agree": 3, "disagree": 0}, "on_each_pair's_order": {"agree": 3, "disagree": 0}, "mean_difference": -0.0467, "mean_absolute_difference_as_percent_of_the_mean_size": 0.4, "mean_absolute_difference_in_changes_between_members_as_percent_of_their_mean_size": 7.1}, "r²SCAN-D4 against ωB97M-V": {"on_each_member's_sign": {"agree": 3, "disagree": 0}, "on_each_pair's_order": {"agree": 3, "disagree": 0}, "mean_difference": 0.0233, "mean_absolute_difference_as_percent_of_the_mean_size": 0.5, "mean_absolute_difference_in_changes_between_members_as_percent_of_their_mean_size": 9.4}, "B2GP-PLYP-D3(BJ) against ωB97M-V": {"on_each_member's_sign": {"agree": 3, "disagree": 0}, "on_each_pair's_order": {"agree": 3, "disagree": 0}, "mean_difference": -0.06, "mean_absolute_difference_as_percent_of_the_mean_size": 0.7, "mean_absolute_difference_in_changes_between_members_as_percent_of_their_mean_size": 9.4}, "CCSD(T) against ωB97M-V": {"on_each_member's_sign": {"agree": 3, "disagree": 0}, "on_each_pair's_order": {"agree": 3, "disagree": 0}, "mean_difference": 0.0267, "mean_absolute_difference_as_percent_of_the_mean_size": 0.5, "mean_absolute_difference_in_changes_between_members_as_percent_of_their_mean_size": 11.0}}}, {"quantity": "the threshold at 0 K of dissociative attachment, with the electron on what remains, in eV", "methods_and_checks": ["A threshold is the least energy that an electron has to bring for the parts at rest, with no barrier or resonance calculated, and a negative one means that the step gives out energy. Single points in PySCF, in a triple-zeta basis with diffuse functions (quadruple zeta for CCSD(T)), on ωB97X-D3(BJ) structures, with a shared spin–orbit shift and, unless the value is vertical, zero-point energy. A member may never have been made. Each ion has the lowest form that any start reached. Other isomers weren't searched for, and may lie lower. Thresholds of attachment aren't checked against measurements."], "members": [{"member": "e⁻ + SnCl(OEt) → Sn(OEt)⁻ + Cl", "ωB97M-V": 3.28, "PBE0-D3(BJ)": 3.15, "r²SCAN-D4": 3.13, "B2GP-PLYP-D3(BJ)": 3.27, "CCSD(T)": 3.19}, {"member": "e⁻ + SnCl2(OEt) → SnCl(OEt)⁻ + Cl", "ωB97M-V": 0.73, "PBE0-D3(BJ)": 0.79, "r²SCAN-D4": 0.87, "B2GP-PLYP-D3(BJ)": 0.68, "CCSD(T)": 0.67}, {"member": "e⁻ + SnCl3(OEt) → SnCl2(OEt)⁻ + Cl", "ωB97M-V": -0.22, "PBE0-D3(BJ)": -0.17, "r²SCAN-D4": -0.17, "B2GP-PLYP-D3(BJ)": -0.3, "CCSD(T)": -0.23}], "agreement": {"margin": 0.05, "all methods": {"on_each_member's_sign": {"agree": 3, "disagree": 0}, "on_each_pair's_order": {"agree": 3, "disagree": 0}}, "PBE0-D3(BJ) against ωB97M-V": {"on_each_member's_sign": {"agree": 3, "disagree": 0}, "on_each_pair's_order": {"agree": 3, "disagree": 0}, "mean_difference": -0.00667, "mean_absolute_difference_as_percent_of_the_mean_size": 5.7, "mean_absolute_difference_in_changes_between_members_as_percent_of_their_mean_size": 5.4}, "r²SCAN-D4 against ωB97M-V": {"on_each_member's_sign": {"agree": 3, "disagree": 0}, "on_each_pair's_order": {"agree": 3, "disagree": 0}, "mean_difference": 0.0133, "mean_absolute_difference_as_percent_of_the_mean_size": 8.0, "mean_absolute_difference_in_changes_between_members_as_percent_of_their_mean_size": 8.3}, "B2GP-PLYP-D3(BJ) against ωB97M-V": {"on_each_member's_sign": {"agree": 3, "disagree": 0}, "on_each_pair's_order": {"agree": 3, "disagree": 0}, "mean_difference": -0.0467, "mean_absolute_difference_as_percent_of_the_mean_size": 3.3, "mean_absolute_difference_in_changes_between_members_as_percent_of_their_mean_size": 2.0}, "CCSD(T) against ωB97M-V": {"on_each_member's_sign": {"agree": 3, "disagree": 0}, "on_each_pair's_order": {"agree": 3, "disagree": 0}, "mean_difference": -0.0533, "mean_absolute_difference_as_percent_of_the_mean_size": 3.8, "mean_absolute_difference_in_changes_between_members_as_percent_of_their_mean_size": 2.3}}}]}